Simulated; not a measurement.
{"formula": "Gd6PoO12", "space_group": "R-3", "property": "refractive index and optical absorption", "method": {"name": "r²SCAN by independent particles, moved to HSE06's gap, without excitons, local fields, phonons or spin–orbit coupling", "program": "dft", "known_error": "We have no test on magnets, and in our tests on 54 other crystals with direct gaps over 1.2 eV, it missed the refractive index measured below the gap by 3% on average."}, "notes": ["In a magnet one shift for all transitions is crude, and those within an ion's own shell, which colour many such crystals, are missing. If p, d or f levels of Po form a band edge, spin–orbit coupling mixes them, which can brighten a weak or forbidden transition, though not one that parity forbids. r²SCAN misplaces the f levels of Gd, so the transitions from or to them are unreliable.", "The onsets share the error of HSE06's gap. In our tests on 150 semiconductors to which it gave 1 to 4 eV, HSE06 missed the measured gap by 0.3 eV on average, and was up to about 1 eV too narrow in ionic ones.", "Coordinates of k are in the reciprocal axes of the conventional cell.", "The remaining notes are on the crystal's structure and ground state.", "Nearly all the compounds of Po from which the hull is built are copies of like elements' compounds, so a missing competing phase is likelier than usual.", "r²SCAN can choose the wrong magnetic order, or give one to a crystal that really has none."], "caution": "The crystal's structure or ground state is in some doubt; see the notes after the results.", "values": {"refractive_index_at_long_wavelengths": 2.06, "electronic_permittivity": 4.24, "refractive_index_at_589_nm": 2.13, "birefringence_at_long_wavelengths": 0.011, "birefringence_at_589_nm": 0.008, "abbe_number": null, "onset_of_direct_absorption_at_1_per_μm_eV": 2.78, "onset_above_band_gap_eV": 0.19, "onset_of_direct_absorption_at_10_per_μm_eV": 3.82, "direct_absorption_at_589_nm_per_μm": 0, "efficiency_of_an_ideal_solar_cell_0.5_μm_thick_by_direct_absorption_percent": 6.8}, "structure": {"cell": {"a": 10.019, "c": 9.541}, "sites": [["Gd", "18f", 0.041, 0.2528, 0.6432], ["Po", "3a", 0, 0, 0], ["O", "18f", 0.0325, 0.2232, 0.4007], ["O", "18f", 0.042, 0.1927, 0.8877]], "relaxed_in": "r²SCAN", "starting_structure": "a guess, made by putting other elements into another crystal's structure, with its cell estimated from like compounds, by learned potentials and a fit to DFT's volumes"}, "ground_state": {"method": "r²SCAN", "program": "dft", "energy_above_hull_meV_per_atom": 0, "magnetic_order": "antiferromagnetic"}, "notes_on_the_results": {"notes": ["Every transition is moved up by 1.09 eV, which makes the least direct gap 2.73 eV, as in HSE06. The band gap in HSE06 is 2.58 eV, and without phonons nothing is absorbed between the two.", "The transition across r²SCAN's least direct gap, at a point near k = (0, 0, 0.09), is weak: its Kane energy 2|p|²/m is 0.05 eV, as a mean over polarisations (0.08 across c and 0.00 along c). No transition at that point up to 3.0 eV higher has a mean Kane energy of 1 eV.", "The polarisations' onsets lie close together: their spread, from where one reaches 1 per μm to where all do, is 0.02 eV.", "Up to 10 eV, the mean ε₂, smoothed by 0.1 eV, has peaks of 0.59 at 3.1 eV, 1.6 at 4.6 eV, 5.9 at 7.9 eV and 5.4 at 9.0 eV.", "The mean index rises by 0.0746 from 656 to 486 nm, for an Abbe number of 15.1, which doesn't count, since the crystal absorbs at or near those wavelengths.", "Sunlight (AM1.5G) offers 5.2 mA/cm² above the band gap of 2.58 eV, of which a film 500 nm thick on a mirror, with no reflection at its front, absorbs 3.3 by direct transitions. With only the radiative loss of a perfect absorber with that gap, a film's efficiency would be 6.8%.", "The remaining notes are on the crystal's structure and ground state.", "Spin–orbit coupling narrows the gap in r²SCAN little, if at all. In our tests on such compounds of Pb, Bi or Po, that gap was typically 20 to 30% narrower than HSE06's, which may itself be too wide."]}, "run_times": {"this_property": ["HSE06 single point with band energies (19 atoms, 28 k-points, bands at 5 k-points, spin-polarised): 3.0 min on 16 vCPUs (Intel Xeon).", "r²SCAN single point with independent-particle optics, 2 runs (19 atoms, 160 k-points, spin-polarised): 1.7 min (1 k-point for the optics, 100 empty bands) and 17 min (131 empty bands, k·p interpolation between the k-points) on 16 vCPUs (Intel Xeon).", "Together these used 5.8 vCPU-hours."]}}